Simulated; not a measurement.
{"what": "the O 1s and W 4f XPS lines at a defect", "defect": "La in place of Hf", "place": "2.4 Å from the electrode's outer plane at interface 1", "stack": "orthorhombic Hf₀.₅Zr₀.₅O₂ between W(001) electrodes", "series": ["XPS lines: La in place of the oxide's cation at the interface, for orthorhombic Hf₀.₅Zr₀.₅O₂ between electrodes, by the electrode"], "model": "The clean cell has 258 atoms and an area of 133 Å², with sides of 11.4 and 11.7 Å. It repeats the electrode and the oxide with no vacuum, so it's a shorted capacitor with two interfaces, whose outer planes of metal are 18.3 Å apart. The electrode is 6 atomic planes of bcc W(001). It's strained by +3.0% and −1.2% in the plane, to fit the oxide, which has r²SCAN's lattice. The oxide has its exact formula, with no further oxygen for the electrode. Its interior is polarised across the layers, from interface 2 towards interface 1, and its planes of Hf and Zr alternate. From interface 1 to 2, its planes of 10 cations have 10, 20, 20, 20, 20, 18 and 12 O atoms before, between and after them. At interface 2 the electrode has drawn O outwards, so that the oxide's outer layers there are rebuilt and have O vacancies of their own. The learned potential PET-MAD annealed its faces from 2200 K, with springs that kept the electrode whole and the layers from mixing. r²SCAN took the lowest of 3 such stacks, tried 14 local disturbances on it (none of the last round lowered it by over 0.06 eV), and relaxed its atoms and period. It is one model, and a real interface has many structures.", "method": "XPS binding energies by ΔSCF in VASP 6.6.1, with plane waves to 420 eV and PAW potentials, in the meta-GGA r²SCAN, the meta-GGA LAK and the GGA PBEsol, each self-consistent. A binding energy is the total energy with one core electron taken from one atom, less the ground state's, with the atoms held. The valence electrons relax about the hole. The hole is spherical and has no spin, and the other core electrons are frozen, so there are no multiplets, spin–orbit splittings, satellites or widths. The structures were relaxed beforehand in our DFT code's r²SCAN. The runs have the one k-point (¼, ¼, 0), 0.2 eV of Gaussian smearing and no spin. The electron goes to the Fermi level, so the cell stays neutral. The hole's periodic images are removed by this study's own model of a Gaussian charge between grounded plates, with the oxide's calculated optical permittivity. The metal's electrons screen the hole, partly on its own atom, whose gain is counted in the bands within about 1 eV of the Fermi level. Holes are made only in the metal and within about 5.5 Å of it, since in so small a cell a further one and its images can pull the oxide's conduction band down to the Fermi level. The defect has the lowest form that a search found near its site, from starts that were built by rule or proposed by learned potentials. It's named as it was built, and its bonds show what it became. Only a few of the added and near atoms have a hole. Most near ones were picked for a bond to an added atom or for the largest change of their potential in our DFT code, so they aren't typical. The Fermi level sets its charge. Its own images are removed by that model too, with the static permittivity and a charge that is fitted to the far atoms' levels. The PAW files are Hf_sv_GW, La, O, W_sv_GW and Zr_sv. Where mixing didn't settle, a run went on by direct minimisation, and any error from FEXCP is that first try's.", "known_errors": "Against measurements, this study's HSE06 values (r²SCAN's at metals) were off on average by 0.32 eV (28.4%) in 55 shifts of atoms at interfaces or defects (with the right sign in 50 of the 51 of 0.3 eV or more), 0.33 eV (12.1%) in 16 shifts between layers (with the right sign in 16 of the 16 of 0.3 eV or more) and 0.42 eV (42% of a typical shift of 1 eV) in 38 lines counted from another element's or from a metal's Fermi level. Our marks are 25% with nine right signs in ten for each of the first two groups, and 0.5 eV for the third. By those, the first misses. Without GeO₂'s values, whose miss led us to change Ge's PAW file, the first group was 0.29 eV (26.6%) off, and the first misses. 49 more measured values have no calculated one. A measured peak's assignment to a bonding is itself often inferred, and some were measured on another shell, as Ga's and Ge's 3d. Of the shifts in the first two groups, O's 12 were 0.50 eV (32.1%) off; W's 3 were 0.08 eV (22%) off, too small. As a test of the frozen core, HSE06's shifts between gas molecules were set against all-electron ΔSCF in PySCF: O 1s was, on average over 15 shifts, 0.02 eV (1%) off; W 4f was, in one shift, 0.20 eV (5%) too large. The oxide's binding energies include this model's interface dipole, and are probably too high: against 18 measurements, such stacks' barriers for electrons in our DFT code's HSE06 were 0.8 eV off on average (25%) with oxidised interfaces and 1.3 eV (42%) with stoichiometric ones, mostly too low. In r²SCAN, in two stacks on Ru, a 4 × 4 mesh of k-points lowered the metal's line by 0.12 to 0.13 eV, which can be most of a metal atom's shift, and six of the oxide's by up to 0.06 eV (6% of a shift of 1 eV). In four stacks, twice the area moved eight of the oxide's lines by −0.07 to +0.12 eV. It raised most those whose hole draws part of an electron into the oxide, as happens where the barrier is low. ", "notes": ["No value is given where the hole and its periodic images pull an empty level of the oxide down to the Fermi level, and so draw electrons from the metal, which sudden photoemission need not do. That is so in PBEsol for O114 in the clean stack.", "No hole was made on La, as in tests that pulled its empty 4f shell under the filled levels, and didn't converge."], "conventions": "A shift is positive where the binding energy is higher, and counts from a layer's mean line in the clean stack: O 1s from that of the orthorhombic Hf₀.₅Zr₀.₅O₂ and W 4f from that of the electrode. A mean line is that of the layer's regular inner atoms, with their mean initial state and the mean screening of up to three of them. In the oxide they are those 3 to 5.5 Å from the metal, which screens them more than it would a thick film, and so unevenly that this zero is uncertain by a few tenths of an eV. A shift's initial-state part is that of the core's Kohn–Sham level in the ground state, and its final-state part is the rest, which comes from how the hole is screened. Each binding energy is calculated as a difference from the same line in a gas, and put on an absolute scale by the measured O 1s at 539.9 eV in H₂O (as given in Huang, J. Chem. Theory Comput., 20, 7990, 2024) and W 4f₇/₂ at 37.92 eV in W(CO)₆ (as given in Chen, Lawrence Berkeley Laboratory preprint LBL-11443, 1980). A shift uses no measured value. Bader charges are our DFT code's, in r²SCAN, without the hole. Atoms keep their numbers in the clean stack. A depth counts from the plane that divides two layers, which an interface's own atoms can lie on either side of. Added atoms follow the last. A change is an atom's binding energy with the defect, less its own in the clean stack. Places in Å count from the defect's centre, with z across the layers.", "mean_lines_of_the_clean_stack": [{"line": "W 4f", "layer": "electrode", "inner_atoms": 26, "of_which_a_hole_counts_in_the_mean": 1, "shift_eV": "the zero", "W 4f₇/₂ binding energy from the Fermi level, eV": {"r²SCAN": 30.96, "LAK": 31.01, "PBEsol": 31.04}, "standard_deviation_of_their_initial_state_shifts_in_PBEsol_eV": 0.03}, {"line": "O 1s", "layer": "orthorhombic Hf₀.₅Zr₀.₅O₂", "inner_atoms": 38, "of_which_a_hole_counts_in_the_mean": 3, "shift_eV": "the zero", "O 1s binding energy from the Fermi level, eV": {"r²SCAN": 531.12, "LAK": 531.06, "PBEsol": 531.21}, "standard_deviation_of_their_initial_state_shifts_in_PBEsol_eV": 0.35, "part of the line that is screening by the other layers, in the continuum model, eV": -0.27}], "the_same_atoms_in_the_clean_stack": [{"atom": "O114", "place": "3.7 Å into the orthorhombic Hf₀.₅Zr₀.₅O₂ from the electrode's outer plane at interface 1", "bonds_angstrom": {"Hf95": 2.147, "Hf92": 2.251, "Zr124": 2.275, "Zr123": 2.324}, "bader_charge": -1.41, "O 1s shift, eV": {"r²SCAN": 0.03, "LAK": 0.0}, "O 1s binding energy from the Fermi level, eV": {"r²SCAN": 531.15, "LAK": 531.06}, "its_gain_of_electrons_with_the_hole_in_r²SCAN": 0.0}, {"atom": "W76", "place": "in the electrode's outer plane at interface 1", "bonds_angstrom": {"O88": 2.174, "O83": 2.177, "W61": 2.746, "W64": 2.748, "W63": 2.775, "W60": 2.844, "W75": 3.157, "W50": 3.182, "W78": 3.246}, "bader_charge": 0.46, "W 4f shift, eV": {"r²SCAN": 0.22, "LAK": 0.21, "PBEsol": 0.23}, "parts_of_PBEsol's_shift_eV": {"initial_state": 0.41, "final_state": -0.18}, "W 4f₇/₂ binding energy from the Fermi level, eV": {"r²SCAN": 31.19, "LAK": 31.22, "PBEsol": 31.27}}, {"atom": "O99", "place": "3.5 Å into the orthorhombic Hf₀.₅Zr₀.₅O₂ from the electrode's outer plane at interface 1", "bonds_angstrom": {"Hf89": 2.103, "Hf92": 2.206, "Zr119": 2.265, "Zr122": 2.297}, "bader_charge": -1.37, "O 1s shift, eV": {"r²SCAN": 0.09, "LAK": 0.08, "PBEsol": 0.12}, "parts_of_PBEsol's_shift_eV": {"initial_state": 0.28, "final_state": -0.16}, "O 1s binding energy from the Fermi level, eV": {"r²SCAN": 531.21, "LAK": 531.13, "PBEsol": 531.33}, "its_gain_of_electrons_with_the_hole_in_r²SCAN": 0.0}], "with_the_defect": [{"place": "2.4 Å into the orthorhombic Hf₀.₅Zr₀.₅O₂ from the electrode's outer plane at interface 1", "new_bonds_angstrom": {"W71–La259": 3.59, "W76–La259": 3.41, "O82–La259": 2.38, "O83–Hf94": 2.16, "O83–La259": 2.68, "O99–La259": 2.59, "O103–La259": 2.38, "O111–La259": 2.52, "O114–La259": 2.54}, "broken_bonds_angstrom": {"W76–O83": 4.16}, "atoms_with_a_hole": [{"atom": "O114", "which": "bonded to the added La", "place": "4.0 Å into the orthorhombic Hf₀.₅Zr₀.₅O₂ from the electrode's outer plane at interface 1", "bonds_angstrom": {"Zr124": 2.171, "Hf95": 2.214, "Zr123": 2.284, "La259": 2.538}, "bader_charge": -1.39, "O 1s shift, eV": {"r²SCAN": -0.2, "LAK": -0.22, "PBEsol": -0.19}, "parts_of_PBEsol's_shift_eV": {"initial_state": 0.1, "final_state": -0.29}, "O 1s binding energy from the Fermi level, eV": {"r²SCAN": 530.92, "LAK": 530.84, "PBEsol": 531.02}, "its_gain_of_electrons_with_the_hole_in_r²SCAN": 0.0, "change_eV": {"r²SCAN": -0.23, "LAK": -0.22}}, {"atom": "W76", "which": "bonded to the added La", "place": "in the electrode's outer plane at interface 1", "bonds_angstrom": {"O88": 2.094, "W64": 2.495, "W61": 2.733, "W63": 2.761, "W60": 2.963, "W78": 3.007, "W50": 3.138, "La259": 3.411}, "bader_charge": 0.1, "W 4f shift, eV": {"r²SCAN": 0.06, "LAK": 0.09, "PBEsol": 0.05}, "parts_of_PBEsol's_shift_eV": {"initial_state": 0.24, "final_state": -0.19}, "W 4f₇/₂ binding energy from the Fermi level, eV": {"r²SCAN": 31.03, "LAK": 31.1, "PBEsol": 31.09}, "change_eV": {"r²SCAN": -0.16, "LAK": -0.12, "PBEsol": -0.18}, "parts_of_PBEsol's_change_eV": {"initial_state": -0.17, "final_state": -0.01}}, {"atom": "O99", "which": "bonded to the added La", "place": "3.7 Å into the orthorhombic Hf₀.₅Zr₀.₅O₂ from the electrode's outer plane at interface 1", "bonds_angstrom": {"Hf89": 2.055, "Zr119": 2.2, "Zr122": 2.205, "La259": 2.588}, "bader_charge": -1.36, "O 1s shift, eV": {"r²SCAN": -0.12, "LAK": -0.13, "PBEsol": -0.1}, "parts_of_PBEsol's_shift_eV": {"initial_state": 0.02, "final_state": -0.12}, "O 1s binding energy from the Fermi level, eV": {"r²SCAN": 531.0, "LAK": 530.93, "PBEsol": 531.11}, "its_gain_of_electrons_with_the_hole_in_r²SCAN": 0.0, "change_eV": {"r²SCAN": -0.21, "LAK": -0.21, "PBEsol": -0.22}, "parts_of_PBEsol's_change_eV": {"initial_state": -0.26, "final_state": 0.04}}], "near_atoms_angstrom": {"La259": [0.0, 0.0, 0.0], "O82": [0.57, -2.24, -0.58], "O103": [-0.76, 1.65, 1.55], "O111": [0.2, -1.35, 2.11], "O114": [1.93, 0.56, 1.55], "O99": [-2.11, -0.81, 1.26], "O83": [0.32, 2.58, -0.62], "W75": [0.56, -1.86, -2.5], "W76": [-2.43, 0.02, -2.39], "Zr124": [1.0, 2.16, 2.67], "W71": [2.43, 1.05, -2.41], "Zr119": [-2.29, 0.86, 2.67], "Hf95": [3.61, 0.53, 0.11], "Zr123": [2.1, -1.46, 2.62], "W72": [-0.33, 2.74, -2.48], "O88": [-3.55, 0.74, -0.78], "Hf91": [-1.29, 3.53, 0.43]}, "PBEsol's initial-state changes of the near atoms' lines, with no hole, eV": {"O82 1s": -0.25, "O103 1s": 0.01, "O111 1s": -0.19, "O114 1s": -0.2, "O99 1s": -0.26, "O83 1s": -0.15, "W75 4f": -0.03, "W76 4f": -0.17, "Zr124 3d": -0.08, "W71 4f": 0.05, "Zr119 3d": -0.05, "Hf95 4f": -0.09, "Zr123 3d": -0.18, "W72 4f": -0.11, "O88 1s": 0.14, "Hf91 4f": 0.12}}], "agreement_of_the_functionals_on_the_changes": {"margin": 0.1, "all methods": {"on_each_atom's_sign": {"agree": 3, "disagree": 0}, "on_each_pair's_order": {"agree": 0, "disagree": 0, "too_close_to_tell": 3}}, "LAK against r²SCAN": {"on_each_atom's_sign": {"agree": 3, "disagree": 0}, "on_each_pair's_order": {"agree": 0, "disagree": 0, "too_close_to_tell": 3}, "mean_difference": 0.0167, "mean_absolute_difference_as_percent_of_the_mean_size": 8.3, "mean_absolute_difference_in_changes_between_atoms_as_percent_of_their_mean_size": null}, "PBEsol against r²SCAN": {"on_each_atom's_sign": {"agree": 2, "disagree": 0}, "on_each_pair's_order": {"agree": 0, "disagree": 0, "too_close_to_tell": 1}, "mean_difference": -0.015, "mean_absolute_difference_as_percent_of_the_mean_size": 8.1, "mean_absolute_difference_in_changes_between_atoms_as_percent_of_their_mean_size": null}}, "median minutes for one hole on 32 CPUs, with each functional starting from the last one's orbitals": {"PBEsol": 14.7, "r²SCAN": 10.4, "LAK": 12.2}, "run_times": ["single points of the ground state in VASP, in PBEsol, then r²SCAN, then LAK, 2 runs (258 atoms): 1,682 to 3,370 s each on 32 vCPUs (AMD EPYC, Intel Xeon).", "single points with a core hole in VASP, in PBEsol, then r²SCAN, then LAK, 10 runs (258 atoms): 1,701 to 4,507 s each on 32 vCPUs (AMD EPYC, Intel Xeon)."]}